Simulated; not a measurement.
{"formula": "C18H18N2S2", "space_group": "Cc", "property": "band gap", "method": {"name": "HSE06, without phonons or spin–orbit coupling, but for the values that name the coupling", "program": "dft", "known_error": ""}, "notes": ["Coordinates of k are in the reciprocal axes of the conventional cell."], "values": {"band_gap_eV": 3.74, "gap_type": "direct", "valence_top_at": "zone-boundary point k = (0.5, 0.5, 0)", "conduction_bottom_at": "zone-boundary point k = (0.5, 0.5, 0)", "least_direct_gap_eV": 3.74, "band_gap_with_spin_orbit_eV": 3.74}, "structure": {"cell": {"a": 34.282, "b": 5.356, "c": 8.784, "beta": 102.61}, "sites": [["C", "4a", 0, 0.0199, 0], ["C", "4a", 0.0078, 0.3824, 0.1716], ["C", "4a", 0.0402, 0.0424, 0.9973], ["C", "4a", 0.0482, 0.4044, 0.1696], ["C", "4a", 0.064, 0.232, 0.0814], ["C", "4a", 0.1365, 0.2868, 0.4994], ["C", "4a", 0.1453, 0.0829, 0.4146], ["C", "4a", 0.167, 0.4447, 0.5741], ["C", "4a", 0.1847, 0.036, 0.4061], ["C", "4a", 0.2065, 0.4018, 0.5637], ["C", "4a", 0.2151, 0.194, 0.4807], ["C", "4a", 0.2388, 0.4217, 0.1402], ["C", "4a", 0.3132, 0.3874, 0.3531], ["C", "4a", 0.3696, 0.322, 0.5764], ["C", "4a", 0.4079, 0.42, 0.5369], ["C", "4a", 0.4437, 0.2706, 0.6113], ["C", "4a", 0.4458, 0.068, 0.7093], ["C", "4a", 0.4832, 0.3071, 0.587], ["H", "4a", 0.0532, 0.0875, 0.428], ["H", "4a", 0.0665, 0.4493, 0.7345], ["H", "4a", 0.0953, 0.2417, 0.0779], ["H", "4a", 0.106, 0.3237, 0.5077], ["H", "4a", 0.1216, 0.0394, 0.8551], ["H", "4a", 0.1604, 0.3965, 0.1411], ["H", "4a", 0.1917, 0.1238, 0.8409], ["H", "4a", 0.2269, 0.2687, 0.1977], ["H", "4a", 0.2459, 0.1552, 0.4754], ["H", "4a", 0.2549, 0.3451, 0.0566], ["H", "4a", 0.3253, 0.3979, 0.0499], ["H", "4a", 0.3659, 0.1242, 0.5469], ["H", "4a", 0.3704, 0.3429, 0.7008], ["H", "4a", 0.4044, 0.415, 0.4096], ["H", "4a", 0.4119, 0.3824, 0.0699], ["H", "4a", 0.4228, -0.0188, 0.7581], ["H", "4a", 0.482, 0.3724, 0.9352], ["H", "4a", 0.4935, 0.1715, 0.3154], ["N", "4a", 0.3344, 0.4531, 0.4931], ["N", "4a", 0.4843, 0.0228, 0.2457], ["S", "4a", 0.274, 0.4006, 0.7843], ["S", "4a", 0.3233, 0.1387, 0.2531]], "relaxed_in": "r²SCAN+rVV10", "starting_structure": "a measured one from the Crystallography Open Database"}, "ground_state": {"method": "r²SCAN+rVV10", "program": "dft", "energy_above_hull_meV_per_atom": 157, "band_gap_eV": 3.01, "magnetic_order": "none"}, "notes_on_the_results": {"notes": ["The valence bands are as high at a point near k = (0, 0.4, 0), to within 0.01 eV.", "Spin–orbit coupling doesn't change the gap in r²SCAN on this structure, and so is taken not to change HSE06's."]}, "run_times": {"this_property": ["HSE06 single point with band energies (80 atoms, 15 k-points, bands at 5 k-points): 90 s on 32 vCPUs (Intel Xeon).", "r²SCAN single point, 2 runs (80 atoms): 9 s (15 k-points) and 21 s (60 k-points) on 16 vCPUs (AMD EPYC).", "r²SCAN single point with band energies, 3 runs (80 atoms, 15 k-points): from 29 s (bands at 30 k-points) to 78 s (bands at 33 k-points) on 16 vCPUs, summing to 2.4 min.", "r²SCAN+SOC single point with band energies (80 atoms, 15 k-points, with a search for the band edges over many further k-points): 1.9 min on 16 vCPUs (AMD EPYC).", "Together these used 2.1 vCPU-hours.", "Of these, the runs added for a study of the band edges with spin–orbit coupling (methods run: r²SCAN, r²SCAN+SOC) used 76 vCPU-minutes.", "A calculation may also rest on runs that weren't added for it."]}}